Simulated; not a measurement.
{"material": "amorphous In₉₂Mg₈ oxide", "family": "amorphous oxide semiconductors", "design": {"base": "In", "second": "Mg", "second_percent": 8, "third": null, "third_percent": 0, "fourth": null, "fourth_percent": 0}, "nominal_atomic_percent": {"In": 37.4, "Mg": 3.25, "O": 59.35}, "method": "One cell of this glass, which learned potentials quenched from the melt and DFT then relaxed. One cell's values scatter about the glass's. Springs kept the hot anions from pairing. So fast a quench leaves more disorder than a real glass has, and the composition may really crystallise or unmix. VASP then calculated the cells in r²SCAN+rVV10 at one k-point, without spin. A cell counts as relaxed if no force is over 0.15 eV/Å. A learned potential proposes how the ions follow a strain or a field, and directions in which it slides are pinned. That can leave one cell's modulus a fifth too high. The moduli are Voigt's averages, an upper bound. Neighbours are counted within 1.32 times the cation's usual distance to its three nearest anions, and their means are over the cations. The mean bond length averages each kind of bond's median. The formation energy is from the elements' crystals and molecules, whose runs had their own cutoff and k-meshes, with no correction. The electrons' responses are plain r²SCAN's. ε∞ is from our DFT code, by perturbation theory on a 3×3×3 mesh, with the cells as VASP had relaxed them. The ions' part of κ is VASP's, with Born charges from a finite field at one k-point. The spectrum is VASP's, of independent electrons on a 3×3×3 mesh, with the empty bands raised by HSE06's shift. Tauc's line is fitted where α is 30,000 to 200,000 per cm, and no gap is given where it ends well below the cells' lowest transitions. The index is at 633 nm, from our DFT code's ε∞, with that spectrum's dispersion.", "check_against_measurements": {"summary": "Against measurements on dense films and bulk glasses of oxides and oxynitrides, this method's mean error, and its root-mean-square error in a change, were: density 1% low and 5% (45 cases); Young's modulus 18% low and 21% (29 cases); index 1% high and 3% (34 cases); dielectric constant κ 3% low and 37% (76 cases); Tauc gap 13% low and 23% (31 cases, and 1 with no value). Over amorphous materials of all sorts, they were 1% high and 2% for 50 bond lengths, and 1% high and 13% for 53 coordination numbers. No formation energy or thermal conductivity was compared. Those cases had ε∞ from VASP's finite field at one k-point, so the index and κ with our DFT code's ε∞ haven't been compared with measurements.", "properties": {"density": {"bar": "met", "least_change_taken_as_resolved": "12%"}, "Young's modulus": {"bar": "missed, with an error in a change of 21% (23% among films), against a bar of 11% and 64% for predicting no change", "least_change_taken_as_resolved": "26%"}, "refractive index": {"bar": "missed, with an error in a change of 4.1% among films, against a bar of 3.5% and 19% for predicting no change", "least_change_taken_as_resolved": "7%"}, "dielectric constant κ": {"bar": "missed, with an error in a change of 37% (45% among films), against a bar of 15% and 90% for predicting no change", "least_change_taken_as_resolved": "57%"}, "mean bond length": {"bar": "missed, with an error in a change of 2.7% among films, against a bar of 2% and 22% for predicting no change", "least_change_taken_as_resolved": "4%"}, "mean coordination number": {"bar": "missed, with an error in a change of 13% (15% among films), against a bar of 10% and 69% for predicting no change", "least_change_taken_as_resolved": "17%"}}}, "atoms_in_the_cell": {"In": 38, "Mg": 3, "O": 60}, "density_g_per_cm3": 6.665, "youngs_modulus_gpa": 110.363, "mean_coordination": 5.415, "mean_bond_length_angstrom": 2.148, "formation_energy_ev_per_atom": -1.829, "static_dielectric_constant": 15.547, "refractive_index": 2.202, "bulk_modulus_gpa": 125.202, "shear_modulus_gpa": 40.782, "electronic_dielectric_constant": 4.487, "hse06_gap_between_levels_at_gamma_ev": 2.082, "failures": [], "structure_from_the_learned_potential": {"cubic_cell_side_angstrom": 11.06, "positions_angstrom": {"In": [[8.225, 10.035, 2.391], [5.861, 1.086, 4.639], [5.665, 9.56, 10.884], [1.53, 0.294, 6.512], [10.47, 1.192, 9.329], [1.047, 8.765, 4.028], [6.936, 9.171, 5.531], [10.918, 3.593, 6.348], [1.859, 3.108, 0.658], [0.136, 8.927, 9.398], [8.312, 1.147, 0.144], [8.574, 7.137, 0.168], [10.475, 4.631, 3.076], [7.789, 9.579, 8.6], [10.007, 9.793, 6.356], [7.948, 1.644, 7.355], [7.238, 4.221, 4.424], [2.964, 8.907, 0.724], [4.213, 9.449, 3.874], [2.046, 3.653, 8.617], [4.482, 9.07, 7.828], [5.28, 3.49, 9.962], [1.629, 6.811, 7.056], [9.363, 7.296, 3.325], [7.72, 4.266, 1.283], [0.135, 10.61, 1.327], [0.842, 5.988, 10.782], [2.392, 0.811, 3.19], [4.45, 3.994, 2.68], [4.361, 6.597, 5.117], [9.312, 6.677, 6.521], [5.299, 1.312, 1.427], [4.902, 1.137, 7.758], [6.273, 5.894, 7.709], [9.37, 1.574, 4.02], [9.201, 4.261, 9.256], [2.709, 0.474, 9.854], [3.105, 3.481, 5.502]], "Mg": [[2.089, 6.255, 2.683], [3.515, 6.505, 9.987], [6.018, 7.297, 2.421]], "O": [[0.652, 8.509, 6.069], [8.048, 10.599, 6.753], [7.409, 10.787, 4.097], [6.47, 8.026, 7.374], [4.185, 8.389, 9.887], [0.981, 4.716, 1.625], [8.85, 5.594, 4.622], [10.89, 3.083, 4.391], [1.592, 2.418, 6.789], [6.373, 2.63, 8.28], [1.55, 9.956, 10.622], [10.016, 10.616, 10.716], [4.497, 0.306, 3.107], [2.519, 6.892, 0.812], [0.178, 10.722, 8.033], [1.237, 1.367, 1.59], [9.234, 5.779, 1.746], [5.959, 2.66, 3.227], [10.537, 7.573, 10.886], [2.323, 10.543, 4.793], [8.854, 8.288, 5.22], [10.655, 0.392, 5.283], [9.383, 0.708, 2.08], [9.558, 8.401, 8.014], [1.269, 2.012, 9.887], [1.867, 9.83, 2.318], [2.885, 2.745, 3.594], [3.139, 10.85, 7.884], [5.748, 7.937, 4.25], [1.612, 7.302, 9.074], [2.588, 4.681, 10.334], [4.86, 8.692, 1.674], [3.612, 7.514, 6.803], [10.249, 9.247, 2.845], [0.33, 6.678, 3.508], [5.142, 10.27, 5.773], [7.741, 2.28, 5.359], [5.809, 5.178, 5.746], [8.259, 5.316, 7.663], [8.357, 0.579, 9.133], [4.555, 2.048, 5.947], [9.528, 2.713, 10.659], [7.382, 8.538, 10.314], [2.95, 7.796, 3.873], [9.755, 2.655, 7.777], [3.763, 2.291, 9.118], [4.123, 11.052, 0.22], [7.833, 5.287, 10.51], [3.359, 5.212, 3.94], [5.057, 5.422, 9.273], [7.792, 8.033, 2.043], [0.015, 5.625, 6.464], [5.774, 10.499, 8.769], [8.648, 3.376, 2.919], [4.023, 3.003, 0.891], [0.146, 4.714, 9.225], [2.695, 4.872, 6.979], [6.165, 5.305, 2.447], [6.868, 10.947, 0.981], [6.647, 2.646, 0.33]]}}, "structure_relaxed_by_dft": {"cubic_cell_side_angstrom": 11.037, "positions_angstrom": {"In": [[8.207, 9.996, 2.37], [5.847, 1.079, 4.635], [5.648, 9.541, 10.865], [1.539, 0.306, 6.494], [10.443, 1.189, 9.304], [1.038, 8.736, 4.019], [6.928, 9.153, 5.512], [10.881, 3.584, 6.316], [1.851, 3.094, 0.651], [0.125, 8.911, 9.38], [8.28, 1.158, 0.15], [8.546, 7.114, 0.16], [10.452, 4.595, 3.056], [7.777, 9.567, 8.584], [9.988, 9.773, 6.338], [7.92, 1.655, 7.347], [7.225, 4.198, 4.421], [2.953, 8.886, 0.729], [4.194, 9.42, 3.863], [2.032, 3.658, 8.593], [4.485, 9.074, 7.804], [5.248, 3.507, 9.959], [1.63, 6.805, 7.049], [9.343, 7.265, 3.311], [7.712, 4.243, 1.266], [0.132, 10.576, 1.307], [0.835, 5.981, 10.78], [2.366, 0.804, 3.194], [4.438, 3.986, 2.677], [4.353, 6.58, 5.129], [9.303, 6.663, 6.497], [5.281, 1.302, 1.432], [4.892, 1.162, 7.756], [6.275, 5.883, 7.709], [9.345, 1.546, 3.998], [9.181, 4.252, 9.234], [2.695, 0.472, 9.832], [3.102, 3.486, 5.495]], "Mg": [[2.087, 6.23, 2.69], [3.495, 6.506, 9.953], [5.996, 7.273, 2.416]], "O": [[0.632, 8.469, 6.055], [8.041, 10.584, 6.732], [7.404, 10.771, 4.075], [6.468, 8.012, 7.355], [4.168, 8.386, 9.859], [0.989, 4.7, 1.63], [8.839, 5.56, 4.611], [10.877, 3.046, 4.367], [1.593, 2.428, 6.768], [6.363, 2.669, 8.278], [1.541, 9.932, 10.602], [9.985, 10.562, 10.663], [4.481, 0.306, 3.109], [2.518, 6.872, 0.825], [0.18, 10.703, 8.0], [1.221, 1.358, 1.582], [9.229, 5.751, 1.716], [5.949, 2.663, 3.234], [10.507, 7.565, 10.87], [2.333, 10.504, 4.795], [8.838, 8.271, 5.194], [10.659, 0.364, 5.223], [9.367, 0.694, 2.05], [9.534, 8.375, 8.002], [1.255, 2.011, 9.857], [1.866, 9.812, 2.321], [2.886, 2.726, 3.597], [3.136, 10.839, 7.865], [5.736, 7.914, 4.248], [1.607, 7.293, 9.067], [2.591, 4.676, 10.313], [4.845, 8.672, 1.681], [3.599, 7.525, 6.792], [10.229, 9.212, 2.82], [0.328, 6.65, 3.504], [5.138, 10.256, 5.766], [7.743, 2.273, 5.352], [5.811, 5.165, 5.742], [8.254, 5.305, 7.642], [8.328, 0.595, 9.121], [4.561, 2.063, 5.943], [9.506, 2.727, 10.659], [7.363, 8.519, 10.29], [2.937, 7.762, 3.87], [9.738, 2.647, 7.76], [3.746, 2.299, 9.103], [4.104, 11.032, 0.224], [7.787, 5.271, 10.462], [3.351, 5.192, 3.951], [5.041, 5.435, 9.262], [7.768, 7.996, 2.034], [0.029, 5.609, 6.453], [5.771, 10.501, 8.763], [8.627, 3.342, 2.902], [4.011, 2.995, 0.889], [0.145, 4.713, 9.218], [2.713, 4.883, 6.973], [6.145, 5.291, 2.411], [6.846, 10.917, 0.984], [6.622, 2.633, 0.326]]}}, "run_times": ["r²SCAN response to a field in our DFT code, 4 runs (101 to 103 atoms): 27 to 33 s each on one H100."]}